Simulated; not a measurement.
{"formula": "Ca2ZnBi2", "space_group": "Ibam", "property": "orbital make-up of the electronic states", "method": {"name": "r²SCAN+rVV10, with Löwdin's projections of the states", "program": "our DFT code", "known_error": "In our tests on 61 crystals, our DFT code and VASP agreed within 0.05 eV on a centre and 1 point on a share nine times in ten, but another choice of orbitals often changes a share by 10 to 60% of itself, and typically moves a centre by 0.1 eV, or by 0.3 for an early metal's d and 0.7 for a metal's p."}, "notes": ["Our DFT code projects the states on free atoms' orbitals, made orthogonal by Löwdin's method, and our own script averages over energy, so counts and shares are approximate.", "A shell's centre is the mean energy of the middle 80% of its filled states, over all its element's atoms, and its marks are the means around their 10% and 90% points. Its count includes its share of the bonds, so a formally empty shell has one too.", "In our tests against measurement (in arXiv:1505.05245 and arXiv:2007.11150), r²SCAN put the d states of Zn and Cd 1.6 to 3.2 eV too high.", "Energies are from the Fermi level, and states are counted down to −17 eV. A shell may have gaps between its marks, so its centre is a mean and needn't be a level. Weight in a distant band can pull a mark far out, and the centre too.", "Densities of states are of both spins, and are converged to about 5%, except beside narrow peaks and in dips. Those at the Fermi level are averaged over about 0.1 eV, so beside a steep edge they take in its tail.", "The rest of the states lies in shells that aren't named, such as most elements' outer s, or in no orbital, as between the atoms. Most metals' empty p shells aren't projected on, so their neighbours' counts and shares take in part of that weight.", "The empty d shell of Ca is projected on for the shares, and not for the counts.", "The d shell of Ca is wide enough to take in part of the neighbours' states, so its weight at the Fermi level can be too high.", "These states are calculated without spin–orbit coupling, which would split Bi 6p."], "values": {"filled_shells": {"Zn 3d": {"electrons_per_atom": 10.0, "centre_eV": -7.84, "lower_mark_eV": -7.9, "upper_mark_eV": -7.8}, "Bi 6s": {"electrons_per_atom": 1.8, "centre_eV": -10.93, "lower_mark_eV": -11.4, "upper_mark_eV": -8.5}, "Bi 6p": {"electrons_per_atom": 4.8, "centre_eV": -2.13, "lower_mark_eV": -4.4, "upper_mark_eV": -0.8}}, "states_at_the_fermi_level_per_eV_per_atom": 0.066, "mean_states_per_eV_per_atom_in_ranges_from_the_fermi_level": {"−1.5 to 0 eV": 0.47, "−0.3 to 0 eV": 0.087, "0 to 0.3 eV": 0.047, "0 to 1.5 eV": 0.21}, "shares_at_the_fermi_level_percent": {"Bi 6p": 65, "Ca 3d": 21, "Zn 3d": 1, "the rest": 13}, "states_at_the_fermi_level_per_eV_per_atom_of_its_element": {"Ca 3d": 0.035, "Zn 3d": 0.002, "Bi 6s": 0.0, "Bi 6p": 0.11}}, "structure": {"cell": {"a": 6.747, "b": 13.212, "c": 6.609}, "sites": [["Ca", "8j", 0.2071, 0.3681, 0], ["Zn", "4a", 0, 0, 0.25], ["Bi", "8j", 0.2276, 0.1245, 0]], "relaxed_in": "r²SCAN+rVV10", "starting_structure": "a guess, made by putting other elements into another crystal's structure, and relaxing or resizing it with learned potentials"}, "ground_state": {"method": "r²SCAN+rVV10", "program": "our DFT code", "energy_above_hull_meV_per_atom": 21, "magnetic_order": "none"}, "notes_on_the_results": {"notes": ["Within 1.5 eV of the Fermi level the density of states, per eV and atom and averaged over about 0.1 eV, is highest (0.91) at the lower end of that range. Within 1.5 eV of the Fermi level it is lowest (0.043) at +0.15 eV.", "The remaining notes are on the crystal's structure and ground state.", "Another structure of this formula, one from OQMD in space group Cmc2_1, lies 13 meV per atom below the crystal.", "Spin–orbit coupling takes the ground state's density of states at the Fermi level from 0.07 to 0.10 per eV per atom."]}, "run_times": {"this_property": ["Our DFT code, r²SCAN+rVV10 single point with density of states, 2 runs (10 atoms, 6×6×6 k-mesh, 11×11×11 k-mesh for the density of states): 48 to 54 s each on 16 vCPUs (Intel Xeon).", "Of these, the runs added for the analysis of the shells (methods run: r²SCAN+rVV10) used 14 vCPU-minutes.", "Of these, the runs added for the analysis of the Fermi level (methods run: r²SCAN+rVV10) used 13 vCPU-minutes.", "A calculation may also rest on runs that weren't added for it."]}}